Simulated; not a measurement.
{"formula": "C14H10N4O6Zn", "space_group": "P-1", "property": "relaxed structure and formation energy", "method": {"name": "r²SCAN+rVV10", "program": "dft", "known_error": "On molecular and organic crystals with hydrogen in our tests, none with a Hubbard U, it put 14 formation energies 0.1 eV per atom below their measured enthalpies, and made volumes 5% too small, on average. Its competing phases and elements may have used any of our builds. Put on one zero, their energies agreed within 0.13 meV per atom in nine of ten, but about one magnetic run in fifty ended in another state."}, "notes": ["The hull is built from a list of measured and predicted phases of these elements, in the same method. Most of those were relaxed by a learned potential and then loosely by DFT, which in a few left the potential's cell as it was.", "The formation energy leaves out zero-point energy, which matters with so much hydrogen.", "The cohesive energy is relative to free atoms, and not to free molecules.", "An organic compound can lie far above the hull and still keep, since its bonds change only over high barriers.", "The groups are judged by their atoms' distances, and leave out bonds to metals.", "A label such as C1 counts that element's sites, in the structure's order.", "The formation energy is relative to hcp Zn, graphite, O₂ molecules, N₂ molecules and H₂ molecules.", "Our list of phases has no other structure of this formula, so none was compared.", "In a crystal of molecules, the gap in r²SCAN+rVV10 was typically 35 to 45% narrower than by G₀W₀ in our tests."], "values": {"formation_energy_eV_per_atom": -0.367, "energy_above_hull_meV_per_atom": 226, "cohesive_energy_eV_per_atom": 5.2, "band_gap_eV": 2.73, "gap_is_direct": true, "least_direct_gap_eV": 2.73, "density_g_per_cm3": 1.85, "volume_Å3_per_atom": 10.17, "magnetic_order": "none", "covalent_groups_of_non_metals_per_formula_unit": {"C7H3N2O2": 2, "H2O": 2}, "dimensions_of_bonding": 0, "is_polar": false, "nearest_neighbours_Å": {"O–H": 0.98, "C–H": 1.08, "C–N": 1.16, "C–O": 1.24, "C–C": 1.38, "Zn–O": 2.1}, "neighbours": {"Zn": "4 O at 2.10 Å and 2 N at 2.12 Å [ZnO₄N₂ octahedron, angles 79 to 101°]", "C1": "1 N at 1.34 Å and 2 C at 1.39 and 1.51 Å", "C2 and C4": "1 H at 1.08 Å and 2 C at 1.38 to 1.40 Å (C–C–C 118 to 119°)", "C3": "2 O at 1.24 and 1.27 Å (126° apart) and 1 C at 1.51 Å", "C5": "1 H at 1.08 Å, 1 N at 1.32 Å and 1 C at 1.40 Å (N–C–C 121°)", "C6": "3 C (2 at 1.40 and 1 at 1.42 Å)", "C7": "1 N at 1.16 Å and 1 C at 1.42 Å (N–C–C 177°)", "O1": "1 C at 1.27 Å and 1 Zn at 2.10 Å (C–O–Zn 116°)", "O2": "1 C at 1.24 Å", "O3": "2 H at 0.98 and 0.99 Å (114° apart) and 1 Zn at 2.10 Å", "N1": "2 C at 1.32 and 1.34 Å (119° apart) and 1 Zn at 2.12 Å", "N2": "1 C at 1.16 Å", "H1, H2 and H3": "1 C at 1.08 Å", "H4 and H5": "1 O at 0.98 to 0.99 Å, facing 1 O at 1.67 to 1.74 Å (O–H···O 155 to 159°)"}, "lowest_mixture_of_other_formulas": [{"formula": "NH4CH2O2N", "space_group": "Ibam", "share_of_atoms": 0.471, "formation_energy_eV_per_atom": -0.731, "structure_is_from": "the Materials Project"}, {"formula": "C", "share_of_atoms": 0.314}, {"formula": "ZnCO3", "space_group": "R-3c", "share_of_atoms": 0.143, "formation_energy_eV_per_atom": -1.623, "structure_is_from": "the Materials Project"}, {"formula": "C3H6N6", "space_group": "P2_1/c", "share_of_atoms": 0.071, "formation_energy_eV_per_atom": -0.23}], "energy_above_that_mixture_meV_per_atom": 226}, "measured": ["Measured at 150 K: a = 5.019 Å, b = 6.479 Å, c = 12.601 Å, α = 91.55°, β = 99.28° and γ = 110.23° (New J. Chem., 2017; COD 7055885). The relaxed volume is 5.8% smaller. In the measured cell, the relaxed fractional coordinates put every atom but H within 0.10 Å of its measured place, and every H within 0.30 Å. A measured place of H is often rough, above all where it was found with X-rays, which hardly see H and put it too near the atom that it is bonded to.", "Measured: volume 10.80 Å³/atom (150 K, diffraction)."], "structure": {"cell": {"a": 4.945, "b": 6.396, "c": 12.417, "alpha": 91.75, "beta": 100.16, "gamma": 112.21}, "sites": [["Zn", "1a", 0, 0, 0], ["C", "2i", 0.0089, 0.7878, 0.2039], ["C", "2i", 0.035, 0.2814, 0.6935], ["C", "2i", 0.1592, 0.6865, 0.1337], ["C", "2i", 0.1608, 0.1753, 0.6305], ["C", "2i", 0.1826, 0.9391, 0.7773], ["C", "2i", 0.2286, 0.9965, 0.6722], ["C", "2i", 0.3422, 0.8672, 0.6119], ["O", "2i", 0.1803, 0.7571, 0.0397], ["O", "2i", 0.257, 0.5475, 0.1738], ["O", "2i", 0.4124, 0.2612, 0.0703], ["N", "2i", 0.071, 0.0479, 0.8377], ["N", "2i", 0.4289, 0.7545, 0.5651], ["H", "2i", 0.0329, 0.585, 0.3361], ["H", "2i", 0.2083, 0.2291, 0.5517], ["H", "2i", 0.2435, 0.807, 0.8132], ["H", "2i", 0.3852, 0.3952, 0.1008], ["H", "2i", 0.4302, 0.7013, 0.9728]], "relaxed_in": "r²SCAN+rVV10", "before_relaxation": {"source": "a measured one from the Crystallography Open Database", "space_group": "P-1", "cell": {"a": 5.019, "b": 6.479, "c": 12.601, "alpha": 91.55, "beta": 99.28, "gamma": 110.23}, "sites": [["Zn", "1a", 0, 0, 0], ["C", "2i", 0.0089, 0.7914, 0.2032], ["C", "2i", 0.0358, 0.2766, 0.6963], ["C", "2i", 0.16, 0.6899, 0.1325], ["C", "2i", 0.1624, 0.1721, 0.6341], ["C", "2i", 0.1859, 0.939, 0.778], ["C", "2i", 0.2338, 0.9964, 0.6755], ["C", "2i", 0.3514, 0.8685, 0.6142], ["O", "2i", 0.1846, 0.7624, 0.0406], ["O", "2i", 0.2541, 0.5495, 0.1714], ["O", "2i", 0.3956, 0.2538, 0.0648], ["N", "2i", 0.0716, 0.0453, 0.8387], ["N", "2i", 0.4405, 0.7614, 0.5676], ["H", "2i", 0.0201, 0.6057, 0.33], ["H", "2i", 0.1999, 0.2183, 0.5654], ["H", "2i", 0.2364, 0.8199, 0.8058], ["H", "2i", 0.355, 0.357, 0.085], ["H", "2i", 0.47, 0.716, 0.97]]}}, "notes_on_the_results": {"notes": ["DFT reaches this structure both by itself and after a learned potential has taken the relaxation's first steps. No distortion of lower symmetry was looked for, except any that an order of spins or orbitals brings, so the crystal may be unstable against one.", "Its volume ends 6% smaller than in the measured structure from which it began. The calculation leaves out thermal and zero-point expansion.", "The strongest bonds, judged by their lengths, form separate ZnC₁₄O₆N₄H₁₀ groups, and the shortest contact between those is O–H at 1.67 Å. Between atoms other than H it is O–O at 2.62 Å.", "No moments survive from a start with parallel spins.", "The band gap is direct, at the zone-boundary point k = (−0.5, 0.5, 0.5). The valence bands are as high at the zone-boundary point k = (0.5, −0.5, 0), to within 0.01 eV. Here k is in the reciprocal axes of the conventional cell."]}, "run_times": {"relaxation_and_ground_state": ["The learned potential PET-MAD, first guess at the structure, which DFT may not use (35 atoms): 21 s on 4 vCPUs (Intel Xeon).", "r²SCAN+rVV10 single point, 2 runs (35 atoms, spin-polarised): 8 s (24 k-points) and 9 s (30 k-points) on 16 vCPUs (AMD EPYC).", "r²SCAN+rVV10 relaxation, 5 runs (35 atoms): from 11 s (30 k-points, 2 steps) to 21 s (24 k-points, 13 steps) on 16 vCPUs, summing to 78 s.", "r²SCAN+rVV10 single point with band energies, 3 runs (35 atoms, 30 k-points): from 9 s (bands at 30 k-points) to 12 s (bands at 53 k-points) on 16 vCPUs (AMD EPYC), summing to 32 s.", "Together these used 35 vCPU-minutes."]}}